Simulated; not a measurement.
{"formula": "TaTe2", "space_group": "P6_3/mmc", "property": "altermagnetism and spin splitting", "method": {"name": "r²SCAN+rVV10", "program": "dft", "known_error": "Its classing of a given order agreed with a second analysis for all 137 antiferromagnets in our tests, so it is as sure as the calculated order and structure."}, "notes": ["The values leave out spin–orbit coupling.", "The remaining notes are on the crystal's structure and ground state.", "The magnetic orders were compared without spin–orbit coupling, which is strong on Ta, and can change which is lowest.", "r²SCAN+rVV10 can give a metal moments that are too large, or that the real one lacks, and can choose the wrong order."], "caution": "The crystal's structure or ground state is in some doubt; see the notes after the results.", "structure": {"cell": {"a": 3.692, "c": 14.027}, "sites": [["Ta", "2b", 0, 0, 0.25], ["Te", "4f", "1/3", "2/3", 0.1206]], "relaxed_in": "r²SCAN+rVV10", "starting_structure": "a calculated one from the Alexandria database"}, "values": {"is_altermagnet": false, "largest_spin_moment_within_a_sphere_μB": 0.45}, "ground_state": {"method": "r²SCAN+rVV10", "program": "dft", "energy_above_hull_meV_per_atom": 26, "magnetic_order": "antiferromagnetic", "kind_of_order_is_decided_in_this_method": false}, "notes_on_the_results": {"notes": ["In the calculated order, spins are parallel out to 6.40 Å, and opposed in all of the Ta–Ta pairs at 7.01 Å and in none at 7.38 Å. The real crystal's pattern can be another.", "It isn't an altermagnet, since an inversion takes one spin's atoms to the other's, which makes the two spins' bands the same at every k-point. None of the orders that were searched is one.", "The remaining notes are on the crystal's structure and ground state.", "The crystal lies 26 meV per atom above another structure of this formula, one from the Materials Project in space group C2/m.", "The magnetic order is undecided, since the lowest states are too close to rank with confidence."]}}